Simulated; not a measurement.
{"formula": "HgCr2O4", "space_group": "Fd-3m", "property": "magnetic ordering temperature, exchange couplings and magnons", "method": {"name": "r²SCAN+U (U = 1 eV on Cr) fit to collinear orders' energies, with a classical Monte Carlo", "program": "The DFT code and UppASD 6.0.2", "known_error": "On oxides and fluorides with a U it was mostly too low, and came within a quarter of the measured ordering temperature for 7 of 9 in our first test but only 1 of 11 in a second, where it gave 0.1 to 2 times the measured one, and it was far too high for a ferromagnetic iodide."}, "notes": ["The couplings are from the energies of collinear orders, with the relaxed crystal held. 11 runs were made, in cells of up to 28 atoms. The k-meshes have 32 to 64 points.", "The magnons are from linear spin-wave theory without anisotropy.", "The Curie–Weiss temperature is much rougher than an ordering temperature, and can have the wrong sign where couplings compete.", "A coupling's neighbours are the number of such pairs that an atom of its first site has, on average.", "With the same couplings, quantum spins S would have mean-field and Curie–Weiss temperatures (S + 1)/S times as large as these classical ones.", "With a U the couplings and magnons may still be too strong. Classical spins order too low, which can hide that in the temperature.", "The values leave out spin–orbit coupling.", "The remaining notes are on the crystal's structure and ground state.", "In our tests on oxides, the gap in r²SCAN with a U missed measured ones by 0.5 eV on average, and was about as often too wide as too narrow.", "r²SCAN+U can choose the wrong magnetic order, or give one to a crystal that really has none."], "structure": {"origin_choice": 2, "cell": {"a": 8.698}, "sites": [["Hg", "8a", 0.125, 0.125, 0.125], ["Cr", "16d", 0.5, 0.5, 0.5], ["O", "32e", 0.2708, 0.2708, 0.2708]], "relaxed_in": "r²SCAN+U (U = 1 eV on Cr)", "starting_structure": "a measured one from the Crystallography Open Database"}, "values": {"curie_temperature_K": 35, "mean_field_temperature_K": 65, "curie_weiss_temperature_K": 65, "model_keeps_the_order": true, "magnon_bandwidth_meV": 18, "spin_wave_stiffness_meV_Å2": 9.1, "exchange_stiffness_pJ_per_m": 0.27, "mean_spins_with_what_they_induce_μB": {"Cr": 3.0}, "chief_couplings": [{"pair": "Cr–Cr", "distance_Å": 3.08, "neighbours": 6, "J_meV": 3.27}, {"pair": "Cr–Cr", "distance_Å": 5.33, "neighbours": 12, "J_meV": 0.01}, {"pair": "Cr–Cr", "distance_Å": 6.15, "neighbours": 6, "J_meV": -0.33}, {"pair": "Cr–Cr", "distance_Å": 6.15, "neighbours": 6, "J_meV": -0.24}, {"pair": "Cr–Cr", "distance_Å": 6.88, "neighbours": 12, "J_meV": 0.04}]}, "measured": ["The measured magnetic order is antiferromagnetic, in an orthorhombically distorted phase, by neutron diffraction, on a polycrystal, at low temperature (Matsuda et al., arXiv:0707.0280, 2007).", "The measured Néel temperature is 5.8 K, on a polycrystal (quoted by Shannon et al., arXiv:cond-mat/0609470, 2006).", "The measured Weiss temperature is −32 K, on a polycrystal (quoted by Matsuda et al., arXiv:0707.0280, 2007).", "A real order can be non-collinear, or repeat over a longer distance than any of the few arrangements that are calculated.", "A measured Weiss temperature is the intercept of a fit, and depends on the range that is fitted and on the crystal field as well as on the exchange.", "Measured: Curie-Weiss temperature -32 K (spinel)."], "ground_state": {"method": "r²SCAN+U", "program": "dft", "energy_above_hull_meV_per_atom": 9, "magnetic_order": "ferromagnetic"}, "notes_on_the_results": {"notes": ["They are fitted to E = −Σ J e·e over pairs of unit vectors, so a positive J favours parallel spins. There are 5 couplings, out to 6.9 Å, which take in those of longer bonds. The fit misses the energies by 0.01 meV per spin, where those energies span 13 meV per spin.", "All of one atom's couplings add up to: Cr +16.8 meV.", "In the model this order is stable against every small turn, so no spiral, canting or other order lies lower.", "The remaining notes are on the crystal's structure and ground state.", "The gap depends on the magnetic order: on the k-points of the final runs in r²SCAN+U, an order with opposed spins at +3.3 meV per Cr has a gap about 0.3 eV wider than the given order's."]}, "run_times": {"this_property": ["r²SCAN+U single point, 9 runs (spin-polarised): from 9 s (14 atoms, 4×4×4 k-mesh) to 23 s (28 atoms, 36 k-points) on 4 vCPUs (AMD EPYC), summing to 2.5 min.", "r²SCAN+U single point, 2 runs (28 atoms, 32 k-points, spin-polarised): 13 to 16 s each on 16 vCPUs (AMD EPYC).", "UppASD, classical Heisenberg Monte Carlo temperature scan with the model's ground state and spin waves (4 spins and 84 couplings per cell, supercells of some thousands of spins): 21 s on 16 vCPUs (Intel Xeon).", "Together these used 24 vCPU-minutes."]}}